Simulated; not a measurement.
{"step": "Ru(dmbd)(CO)3* → Ru(dmbd)(CO)2* + CO*", "covered_by": "Al*, 24 in the cell, or 14.9 a nm²", "abbreviations": {"dmbd": "2,3-dimethylbutadiene, C6H10"}, "face": "RuAl(100)", "about": "Part of a network of reactions for the thermal atomic layer deposition of RuAl on itself. The slab was cut from the crystal at rev-vdW-DF2's lattice (a = 2.993 Å), and is 8.8 Å thick, with its lowest 57% of atoms held and Al outermost. In rev-vdW-DF2 it had the lowest surface energy of 8 endings of 5 low-index faces that aren't polar, each in its smallest cell, at chemical potentials midway between those of the film's equilibria with its two neighbouring solids. In rev-vdW-DF2's tests of this slab with Cl, CO and an adatom, a finer k-mesh than the energies' moved an energy of adsorption by up to 0.02 eV (0.9%), a wider cell (where the site was the same) by 0.02 eV (0.9%), and more held layers by 0.02 eV (1.2%), where the percentages are of those energies' mean size.", "method": "Plane-wave PAW DFT in our DFT code. rev-vdW-DF2 made the structures and vibrations, from starts that learned potentials proposed, and r²SCAN+rVV10, optB88-vdW and RPBE are single points on those structures. optB88-vdW is close kin to rev-vdW-DF2, so their agreement shows little. RPBE has no dispersion, so it binds large fragments too weakly, to the slab and to each other. A star marks what is adsorbed. Energies are electronic, with no zero-point energy unless they say so. PET-MAD ran with D3 dispersion. The slab is Al72Ru54, with its lowest 72 atoms held, in a cell of 1.61 nm² by 30 Å, with a dipole correction. Its k-mesh is 2×2 shifted for structures and 3×3 for energies, which are extrapolated from a Gaussian smearing of 0.2 eV. Each energy had a search for lower electronic states. rev-vdW-DF2's also tested for a magnet, and the other methods have spin only where it found one. In a bond or a structure the slab's atoms are marked (s) and the layer's (l), and z is from the slab's highest atom under the layer alone. Atoms count as bonded within 1.22 times the sum of their covalent radii plus 0.1 Å, and hollows of different stacking aren't told apart. Wavenumbers are with the slab held still, so by the reduced mass the stretch of a bond to one of its atoms is too low, by up to about half where that atom is much the lighter. The layer is held still too, so the stretch of a heavy atom's bond to one of its light atoms can be several times too low. The layer serves as the surface. Its atoms stay near their places in the lowest arrangement found in which all touch the slab, and none of the slab's moves by over about 1.8 Å. Each energy is taken against that layer alone. Whatever the equation names is added to the whole layer. Whether such a layer would form, or last at a process's temperature, isn't tested here. Each reactant and product is at its lowest found, in a cell of its own with the whole layer.", "the_layer_alone_in_rev-vdW-DF2": {"copies_by_their_bonds": {"Al to 4 Al and 1 Ru": 12, "Al to 4 Al": 6, "no bond to the slab": 6}, "contacts_of_bonding_length_between_copies": {"Al–Al": 60}}, "search": "The learned potential PET-MAD began 18 scans and 40 guesses with the bonds half made, and refined the lowest. DFT tried 2 of its lowest paths, and a lower one may exist. Moves between sites are taken to be faster than the step.", "known_errors": ["Against 15 barriers of small molecules on Ru, Rh, Ir and NiAl, derived from measurements (three are those of functionals that match molecular beams, one of them RPBE), the mean absolute error was 0.41 eV (46% of the mean size) in rev-vdW-DF2, 0.50 (55%) in r²SCAN+rVV10, 0.35 (39%) in optB88-vdW and 0.16 (18%) in RPBE. On average rev-vdW-DF2 put the 7 from the gas 0.56 eV (77%) too low, the 5 splittings on the surface 0.29 eV (31%) too low and the 3 recombinations 0.28 eV (22%) too high. In rev-vdW-DF2, 29 differences between them of over 0.2 eV (0.87 on average) were 58% off, and 86% had the right sign. So rev-vdW-DF2 missed our pass mark (0.2 eV and 25%, with differences under 50% off and 85% right in sign). RPBE met it. Trends between faces are barely tested. No measured case had a halogen, a precursor or a large ligand, or was on Mo or a silicide.", "In all 26 whole reactions that were checked against tabulated enthalpies (of metal halides, carbonyls and RuO₄), all four methods put the way from the gaseous precursor to the film too far uphill, by a mean 1.6 to 1.9 eV a molecule (47% to 57% of the mean size). Their spread doesn't show this error, and how it's shared among the steps is unknown.", "That check is of clean faces. Among spectators only two values were checked, water's binding among O on Ru and CO's barrier to burning among O on Rh (with 0.44 of a layer, against the measured 0.5), and the mean absolute error was 0.18 eV (20% of the mean size) in rev-vdW-DF2, 0.33 (37%) in r²SCAN+rVV10, 0.18 (21%) in optB88-vdW and 0.27 (30%) in RPBE. These are too few for a pass.", "A lower arrangement may exist. A fragment that is no step's reactant has seldom had such a start.", "Of 161 random states and tops on covered faces, a search twice as long from another seed found one lower by over 0.1 eV for 29 (18%), by 1.12 eV at most, and only a higher one for 25. It found one for 1 of the 2 that had none.", "In 14 random cases with no spin in the narrower cells, VASP's r²SCAN+rVV10 gave the saddles' heights over their two ends within 0.008 eV of this program's on average (1.0% of their mean size), and 0.04 eV at worst."], "outcome": "The top is a saddle that was converged on DFT's forces, with a negative curvature along its mode. DFT relaxations from its two sides gave the structures before and after it. Those could stop at 0.05 eV/Å, so either may be a shelf and no true minimum. The saddle's mode hardly changes the reacting Ru–C distance, so it's mainly another motion, such as a turn, a slide or an approach to the slab.", "top_above_the_reactants_eV": {"covered": {"rev-vdW-DF2": 0.79, "r²SCAN+rVV10": 0.84, "optB88-vdW": 0.83, "RPBE": 0.54, "range": "0.30 eV, 40% of their mean size (0.05 eV without RPBE)"}, "clean": {"rev-vdW-DF2": 0.83, "r²SCAN+rVV10": 0.89, "optB88-vdW": 0.89, "RPBE": 0.96}}, "top_above_the_free_molecule_eV": {"covered": {"rev-vdW-DF2": -1.32, "r²SCAN+rVV10": -1.67, "optB88-vdW": -1.59, "RPBE": 1.33, "range": "3.00 eV, 203% of their mean size (0.35 eV without RPBE)", "signs": "differ, but only by RPBE's"}, "clean": {"rev-vdW-DF2": -0.57, "r²SCAN+rVV10": -0.5, "optB88-vdW": -0.7, "RPBE": 1.1}}, "rise_of_the_top_from_the_clean_face_eV": {"rev-vdW-DF2": -0.76, "r²SCAN+rVV10": -1.18, "optB88-vdW": -0.89, "RPBE": 0.23, "range": "1.41 eV, 184% of their mean size (0.42 eV without RPBE)", "signs": "differ, but only by RPBE's"}, "rates": {"about": "By transition-state theory, at kT/h over the highest in free energy of the top and the two sides, with no tunnelling, diffusion or count of equivalent paths. Where two fragments meet, a constant is per site, and is to be multiplied by both coverages. The adsorbate's atoms vibrate harmonically on a rigid slab, with imaginary modes and those under 50 cm⁻¹ raised to that, which understates the entropy of what is loosely bound. They leave out the layer's own vibrations and the entropy of its arrangements. The products apart have no energy here, so no rise to them is counted.", "°C": [200, 300, 400], "forward": {"rev-vdW-DF2_zero_point_change_to_the_top_eV": -0.02, "rev-vdW-DF2_prefactor_over_the_top_at_300_°C_per_s": "3.5e+12", "log10_rate_constant_per_s": {"rev-vdW-DF2": [4.3, 5.8, 6.8], "r²SCAN+rVV10": [3.9, 5.4, 6.5], "optB88-vdW": [3.9, 5.4, 6.5], "RPBE": [7.0, 8.0, 8.7], "range": [3.1, 2.6, 2.2], "range_without_RPBE": [0.4, 0.4, 0.3]}}, "from_the_gas": {"about": "Of an ideal gas that is trapped at every collision, and then either leaves or takes this step, on 15 sites a nm².", "collisions_per_site_and_s_at_10_Pa": [4900.0, 4500.0, 4100.0], "log10_chance_per_collision": {"rev-vdW-DF2": [0.0, 0.0, 0.0], "r²SCAN+rVV10": [0.0, 0.0, 0.0], "optB88-vdW": [0.0, 0.0, 0.0], "RPBE": [-22.2, -19.8, -18.1], "range": [22.2, 19.8, 18.1], "range_without_RPBE": [0.0, 0.0, 0.0]}}}, "in_rev-vdW-DF2": {"apart": {"Ru(dmbd)(CO)3*": "Ru to 3 Al; C to 1 Al (×2); C to 4 Al; O to 2 Al (×2); C to 3 Al"}, "along_the_path": {"before": {"eV_against_the_top_on_the_structures_mesh": -0.81, "parting_Ru1–C20_Å": 2.5, "bonded": "Ru to 3 Al; C to 1 Al (×2); C to 4 Al; O to 2 Al (×2); C to 3 Al"}, "top": {"eV_against_the_top_on_the_structures_mesh": 0.0, "parting_Ru1–C20_Å": 3.45, "bonded": "Ru to 3 Al; C to 1 Al (×3); C to 5 Al; O to 2 Al (×2); C to 2 Al"}, "after": {"eV_against_the_top_on_the_structures_mesh": -0.15, "parting_Ru1–C20_Å": 3.58, "bonded": "Ru to 3 Al; C to 1 Al (×2); C to 5 Al; O to 2 Al (×2); C to 2 Al"}}, "at_the_top": {"bonds_to_the_slab_Å": {"Ru1–Al(l)": [2.55, 2.65, 2.65], "C2–Al(l)": [2.54], "C11–Al(l)": [2.48], "C18–Al(l)": [2.39], "C20–Al(l)": [1.98, 2.07, 2.11, 2.53], "C20–Al(s)": [2.01], "O21–Al(l)": [1.85, 1.88], "C22–Al(l)": [2.01, 2.08], "O23–Al(l)": [1.85, 1.85]}, "own_bonds_Å": {"Ru1–C2": 2.32, "Ru1–C5": 2.22, "C2–C5": 1.44, "C5–C6": 1.5, "Ru1–C10": 2.21, "C5–C10": 1.44, "Ru1–C11": 2.31, "C10–C11": 1.44, "C10–C14": 1.5, "Ru1–C18": 1.87, "C18–O19": 1.18, "C20–O21": 1.55, "Ru1–C22": 2.22, "C22–O23": 1.51}, "bader_charge_e": -7.18, "bader_charges_e": {"Ru1": -0.25, "C2": -0.3, "C5": -0.07, "C6": 0.04, "C10": -0.06, "C11": -0.31, "C14": 0.04, "C18": 0.62, "O19": -1.14, "C20": -1.87, "O21": -1.36, "C22": -1.24, "O23": -1.43}, "work_function_eV": {"the_layer_alone": 4.27, "with_it": 3.78}, "wavenumbers_cm-1": "41 49 62 81 108 114 136 152 173 187 210 225 261 265 300 314 320 325 384 396 419 434 440 442 458 473 479 495 520 521 561 618 635 686 692 715 721 762 882 895 917 986 1003 1014 1020 1057 1195 1238 1312 1364 1369 1390 1410 1426 1439 1441 1450 1456 1846 2826 2924 2942 2991 2995 3001 3031 3048 3054 3070", "structure_Å": "Ru1 0.00 0.00 4.22; C2 1.04 1.65 5.49; H3 0.61 2.60 5.83; H4 2.07 1.75 5.14; C5 0.66 0.51 6.28; C6 -0.21 0.72 7.49; H7 -0.88 1.58 7.35; H8 0.44 0.94 8.36; H9 -0.82 -0.16 7.75; C10 1.19 -0.78 5.92; C11 2.10 -0.79 4.80; H12 2.54 -1.80 4.68; H13 2.84 0.01 4.70; C14 0.89 -2.03 6.69; H15 1.59 -2.13 7.54; H16 1.03 -2.91 6.05; H17 -0.13 -2.06 7.09; C18 -1.63 -0.40 5.03; O19 -2.43 -0.73 5.83; C20 2.48 0.06 1.83; O21 3.21 1.15 2.64; C22 -0.21 -1.44 2.55; O23 0.71 -2.61 2.81; Al(l) 0.15 2.46 3.25; Al(l) 0.43 0.30 1.62; Al(l) -2.10 0.64 2.93; Al(l) 2.35 -1.78 2.55; Al(s) 2.39 0.36 -0.16; Al(l) 2.41 2.58 1.73; Al(l) 4.54 0.40 1.59; Al(l) -1.99 -1.80 1.70; Al(l) 0.22 -4.02 1.72"}}, "notes": ["Ru(dmbd)(CO)3* is bound differently on the clean face (Ru to 1 Al; C to 1 Al; O to 1 Al (×2)), so the two faces' values are of unlike states.", "In RPBE the reactant lies above the free molecule at this structure, so barriers and rates from that state mean little there."], "doubts": ["Some of these results are doubtful; see the notes after them."], "notes_on_the_results": {"doubts": ["Ru(dmbd)(CO)3* moves an atom of the slab or the layer by 0.91 Å, so it doesn't simply lie on the face as that was cut.", "In rev-vdW-DF2 2 of 5 starts of Ru(dmbd)(CO)3* didn't stay as they were. The lowest of those moved an atom of the surface by 2.6 Å, 0.40 eV below the given state, which may be short-lived.", "On a rigid slab the saddle has no imaginary mode, so its lowest one is left out of the rates.", "The top moves an atom of the slab or the layer by 0.79 Å, so it doesn't simply lie on the face as that was cut.", "The layer itself may not last. In rev-vdW-DF2 a structure of it in which a copy rose out of contact with the slab lay 0.27 eV lower, and was set aside."]}, "run_times": ["a search for a fragment's layers with the learned potential PET-MAD (162 atoms): 1,801 s on 16 vCPUs (AMD EPYC).", "anneals by molecular dynamics, and relaxations with a learned potential, and not DFT (150 atoms): 136 s on one shared H100.", "relaxations with a learned potential, and not DFT (150 atoms): 1 s on one shared H100.", "rev-vdW-DF2 relaxation of a slab in our DFT code, 5 runs (150 atoms): 68 to 233 s each on 16 vCPUs (AMD EPYC, Intel Xeon).", "rev-vdW-DF2 single point on a slab in our DFT code, with a search for lower electronic states, 4 runs (150 to 173 atoms): 82 to 552 s each on 16 vCPUs (AMD EPYC, Intel Xeon).", "a search for a fragment's poses with the learned potential PET-MAD (173 atoms): 3,281 s on 16 vCPUs (Intel Xeon).", "a search for a step's saddles with the learned potential PET-MAD (173 atoms): 4,785 s on 16 vCPUs (AMD EPYC).", "rev-vdW-DF2 search for a saddle and its ends in our DFT code, with the learned potential PET-MAD choosing the steps (173 atoms): 1,700 s on 16 vCPUs (AMD EPYC).", "r²SCAN+rVV10 single point on a slab in our DFT code, with a search for lower electronic states, 2 runs (150 to 173 atoms): 339 to 655 s each on 16 vCPUs (AMD EPYC, Intel Xeon).", "optB88-vdW single point on a slab in our DFT code, with a search for lower electronic states, 2 runs (150 to 173 atoms): 132 to 147 s each on 16 vCPUs (AMD EPYC).", "RPBE single point on a slab in our DFT code, with a search for lower electronic states, 2 runs (150 to 173 atoms): 90 to 173 s each on 16 vCPUs (Intel Xeon).", "rev-vdW-DF2 force constants of an adsorbate by finite differences in our DFT code, 4 runs (173 atoms): 1,028 to 1,938 s each on 16 vCPUs (AMD EPYC, Intel Xeon)."]}